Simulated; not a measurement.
{"formula": "NaLi2AcAs2", "space_group": "P-3m1", "property": "band gap", "method": {"name": "HSE06, without phonons or spin–orbit coupling, but for the values that name the coupling", "program": "dft", "known_error": "In our tests on 150 semiconductors to which it gave 1 to 4 eV, HSE06 missed the measured gap by 0.3 eV on average, and was up to about 1 eV too narrow in ionic ones."}, "notes": ["The change that spin–orbit coupling makes to the gap is from HSE06 made self-consistent with it.", "In our tests on 16 gaps under 4 eV, HSE06 with the coupling was 0.2 eV narrower than measured on average, and it can be 1 eV narrower in an ionic crystal."], "structure": {"cell": {"a": 4.514, "c": 7.414}, "sites": [["Na", "1a", 0, 0, 0], ["Li", "2d", "1/3", "2/3", 0.1451], ["Ac", "1b", 0, 0, 0.5], ["As", "2d", "1/3", "2/3", 0.7596]], "relaxed_in": "r²SCAN", "starting_structure": "a calculated one from the Alexandria database"}, "values": {"band_gap_eV": 1.29, "gap_type": "indirect", "valence_top_at": "Γ", "conduction_bottom_at": "L", "least_direct_gap_eV": 1.75, "least_direct_gap_at": "L", "band_gap_with_spin_orbit_eV": 1.21, "least_direct_gap_with_spin_orbit_eV": 1.64}, "ground_state": {"method": "r²SCAN", "program": "dft", "energy_above_hull_meV_per_atom": 0, "band_gap_eV": 1.13, "band_gap_with_spin_orbit_eV": 1.07, "magnetic_order": "none"}, "run_times": {"this_property": ["HSE06 single point with band energies, 2 runs (6 atoms, bands at 1 k-point): 12 s (36 k-points) and 19 s (144 k-points) on 16 vCPUs (AMD EPYC).", "HSE06+SOC single point with band energies (6 atoms, 36 k-points, bands at 1 k-point): 1.7 min on 32 vCPUs (AMD EPYC).", "Together these used 63 vCPU-minutes."]}}